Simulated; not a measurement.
{"property": "adsorption energy", "adsorbate": "Cl", "adsorbate_name": "chlorine atom", "adsorbate_formula": "Cl", "surface": "bare Cu₂O(111)", "series": ["Adsorption of single atoms on bare Cu₂O(111), changing the element", "Adsorption of Cl on bare oxides, changing the oxide"], "definition": "The energy of the slab with one adsorbate, less those of the relaxed clean slab and the free adsorbate, so that a negative one means binding. It has no zero-point, thermal or spin–orbit term.", "method": "Plane-wave PAW DFT, with a dipole correction and Gaussian smearing of 0.01 eV, extrapolated to none. r²SCAN+rVV10 relaxed the slabs at a cutoff of 570 eV with the Γ point. rev-vdW-DF2, RPBE-D3 and HSE06-D3 are self-consistent single points on those structures, at 510 eV. D3 is the dftd3 library's, with zero damping for RPBE and Becke–Johnson damping for HSE06. The free adsorbate is in a box, at Γ. The DFT code's cutoffs are the middle of a smooth edge, and its single points have its search for lower electronic states. Its runs with the adsorbate are spin-polarised, with the total moment held. This state may have a partly filled band, so it and the clean slab also had single points with a Γ-centred 3×3 mesh, with a free moment, which ended at 1.0 μB. Those move its energy in r²SCAN+rVV10 only by 0.02 eV (1% of the first value), and the first mesh's values are kept.", "slab": "The slab was cut from the bulk crystal, with 4 trilayers, of which the lowest 2 are held. Its back is bare and relaxed. Its cell has 32 O and 64 Cu, and one adsorbate on one side, which is 0.81 per nm².", "search": "The learned potential PET-MAD with D3 proposed poses from 64 starts and 8 further moves. DFT took a few steps in 8 trials, and went on to relax 4. The search didn't look for reactions with the surface or for sites beneath it, which may lie lower. Starts were put in contact, so a barrier may lie between the gas and a structure here.", "known_errors": "Against 25 measured energies of small molecules on bare MgO, TiO₂ and ZnO, r²SCAN+rVV10 passed our check. It missed them by 0.12 eV on average (20% of their mean), always binding too strongly, and changes between like cases by 0.08 eV (23%). The other methods' errors in the energies were 9% in rev-vdW-DF2, 17% in RPBE-D3, 24% in HSE06-D3 and 19% in ωB97M-V. None of those adsorbates had Cl, so this case counts as unchecked. In 76 adsorptions of molecules on silicon and, less often, its oxide and nitride, mostly weak ones, the mean differences from our values corrected to CCSD(T) were 8% (0.05 eV) for r²SCAN+rVV10, 10% for rev-vdW-DF2, 12% for ωB97M-V, 15% for RPBE-D3 and 17% for HSE06-D3. In 70 random cases, two searches that were at least as thorough as this one differed by over 0.05 eV in five (by up to 1.2 eV, or about 50%), and in a sixth only one of them found a minimum with the molecule whole. So a lower structure is missed in a few per cent or more. In 25 cases, 1.3 to 2 times the area moved the energy by 0.02 eV on average (1%), and 0.19 at most. In 27 cases on nine crystalline faces, a slab half as thick again moved it by 0.01 eV on average (1%) and 0.08 at most, but on rutile TiO₂(110) the thickness moved it by up to 0.3 eV (12%).", "notes": ["This is the stoichiometric face, whose singly bonded Cu have sunk sideways, 1.6 Å from their sites, and move easily. A face without them may be more stable, and wasn't tried.", "The energies here count from a higher, metastable form."], "doubts": ["Some of these results are doubtful; see the notes after them."], "adsorption_energy_eV": {"r²SCAN+rVV10": -3.51, "rev-vdW-DF2": -3.31, "RPBE-D3": -3.19, "HSE06-D3": -3.02}, "the_same_from_half_of_Cl2_eV": {"r²SCAN+rVV10": -2.2, "rev-vdW-DF2": -1.89, "RPBE-D3": -1.89, "HSE06-D3": -1.71}, "in_r²SCAN+rVV10": {"geometry": {"about": "A bond here is a distance within 0.4 Å of the sum of two covalent radii, or 0.3 Å with H.", "binding": "It is bonded to 1 Cu of the surface.", "bonds_to_the_surface": {"adsorbate Cl to surface Cu (which had bonds to 1 O)": {"ang": [2.08], "bond_index_ICOBI": [0.49]}}, "height_of_its_lowest_Cl_over_the_outermost_O_ang": 1.32, "largest_move_in_the_slab_but_for_H_ang": {"Cu": 1.17}, "shortest_distance_to_its_periodic_images_ang": 11.96}, "parts_of_the_energy_eV": {"straining_the_slab": 0.33, "joining_the_two_in_those_shapes": -3.84}, "rVV10's_term_within_the_whole_eV": -0.13, "bader_charges_e": {"net_on_the_adsorbate's_atoms": -0.57, "at_its_closest_bonds_before_and_after": {"surface Cu (which had bonds to 1 O)": [0.32, 0.53]}}, "shift_of_the_vacuum_level_on_adsorption_eV": 0.47, "moments_muB": {"free_adsorbate": 1.0, "clean_slab": 0.0, "slab_with_the_adsorbate": 1.0, "of_which_on_the_adsorbate_by_hirshfeld": 0.02, "largest_on_an_atom_of_the_slab": {"Cu": 0.14}}, "vibrations": {"about": "Harmonic and unscaled. The slab is fixed but for atoms bonded to the adsorbate (unless 6.5 or more times as heavy as their partner), so some modes are partly the slab's. The zero-point change is with all of it fixed. The adsorbed list has only modes with over 12% of their kinetic energy on the adsorbate. Modes against the surface are rough, and those under 100 cm⁻¹ aren't listed.", "adsorbed_per_cm": [421], "change_of_zero_point_energy_on_adsorption_eV": 0.03}, "other_relaxed_structures": [{"binding": "It is bonded to 2 Cu of the surface. Within the slab 1 Cu–O bond formed.", "closest_bonds": ["adsorbate Cl to surface Cu (which had bonds to 1 O), 2.14 Å", "adsorbate Cl to surface Cu (which had bonds to 2 O), 2.25 Å"], "energy_from_the_same_zero_eV": -3.28}], "structure": {"about": "In Å, from the slab's nearest atom, with z along the outward normal.", "cell_ang": [[11.965, 0.0, 0.0], [-5.982, 10.362, 0.0], [0.0, 0.0, 26.0]], "adsorbate": ["Cl -0.18 -0.60 1.98"], "nearest_atoms_of_the_slab": ["Cu 0.00 0.00 0.00", "Cu -1.63 -2.59 0.09", "Cu 1.55 -2.18 -0.07", "O 0.05 -3.23 -0.33", "Cu -1.64 2.25 0.28", "O -3.25 -2.15 0.75", "Cu -3.30 -0.47 0.09", "O 3.10 -1.40 0.45", "Cu 2.99 0.31 -0.08", "O -0.01 0.43 -1.80"]}}, "orbital_levels_from_the_vacuum_eV": {"about": "A thin slab's edges differ from a thick crystal's, and may be those of either face. An empty level within 1.2 eV of the vacuum is left out.", "r²SCAN+rVV10": {"clean_slab_over_the_whole_zone": {"highest_filled": -5.16, "lowest_empty": -4.29}, "free_adsorbate": {"highest_filled": -8.41, "lowest_empty": -7.13}, "with_the_adsorbate_on_the_mesh": {"highest_filled": -5.6, "lowest_empty": -5.48, "shares_of_those_on_the_adsorbate": [0.0, 0.02]}}, "HSE06": {"clean_slab_over_the_whole_zone": {"highest_filled": -5.8, "lowest_empty": -3.76}, "free_adsorbate": {"highest_filled": -9.18, "lowest_empty": -6.64}, "with_the_adsorbate_on_the_mesh": {"highest_filled": -6.1, "lowest_empty": -5.54, "shares_of_those_on_the_adsorbate": [0.01, 0.04]}}}, "notes_on_the_results": {"doubts": ["Its unpaired spin is spread over the slab in r²SCAN+rVV10. A self-trapped state, which could be lower, above all in a hybrid, wasn't searched for.", "With the adsorbate the slab has little or no gap in r²SCAN+rVV10, so the energy may depend more than usual on the cell, the mesh and the functional.", "An atom of the slab more than 5 Å from the adsorbate moved by 1.0 Å, so the value may depend on the size of the cell."]}, "runs_below": "They are those on the slab with its adsorbate, and any that ran out of memory. The references' had like inputs, and are left out with their warnings. The first steps were stopped after six on purpose, which the DFT code can call a failure.", "run_times": ["search for poses with the learned potential PET-MAD-S 1.6.0 and D3 (97 atoms): 450 s on 16 vCPUs (Intel Xeon).", "r²SCAN+rVV10 first steps from several poses in the DFT code, 2 runs (97 atoms): 595 to 698 s each on 8 vCPUs (AMD EPYC).", "r²SCAN+rVV10 relaxation, 4 runs (97 atoms): 56 to 214 s each on 8 vCPUs (AMD EPYC, Intel Xeon).", "r²SCAN+rVV10 forces at displaced structures, for vibrations, in the DFT code (97 atoms): 552 s on 8 vCPUs (AMD EPYC).", "r²SCAN+rVV10 single point, 3 runs (97 atoms): 230 to 330 s each on 8 vCPUs (AMD EPYC).", "rev-vdW-DF2 and RPBE single points (97 atoms): 169 s on 8 vCPUs (AMD EPYC).", "HSE06 single point (97 atoms): 30 s on one H200.", "r²SCAN+rVV10 single point (97 atoms): 276 s on 32 vCPUs (AMD EPYC)."]}